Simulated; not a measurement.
{"formula": "LaAgSi", "space_group": "P6_3/mmc", "property": "Bader charges", "method": {"name": "r²SCAN, with Bader's analysis of the density", "program": "our DFT code", "known_error": "In our tests on over 100 crystals, our DFT code's and VASP's mean charges of an element differed by 0.01 e in the median, and by about 0.3 e at most, in perchlorates, where our DFT code's match a calculation with all the electrons."}, "notes": ["A Bader charge is not an oxidation state: in a salt it's usually smaller, and in an alloy it also counts how the atoms share the space.", "Our own script averages the atoms' charges, and gives any maximum of the density on a bond between two like atoms of a non-metal or metalloid to those atoms.", "Electrons between the atoms, as in an electride, count as an atom's unless the density has a maximum there."], "values": {"mean_charges_e": {"La": 1.6, "Ag": -0.65, "Si": -0.95}, "mean_basin_volumes_Å3": {"La": 22.7, "Ag": 22.9, "Si": 25.4}}, "structure": {"cell": {"a": 4.47, "c": 8.207}, "sites": [["La", "2a", 0, 0, 0], ["Ag", "2c", "1/3", "2/3", 0.25], ["Si", "2d", "1/3", "2/3", 0.75]], "relaxed_in": "r²SCAN", "starting_structure": "a calculated one from the Open Quantum Materials Database"}, "ground_state": {"method": "r²SCAN", "program": "our DFT code", "energy_above_hull_meV_per_atom": 0, "magnetic_order": "none"}, "notes_on_the_results": {"notes": ["The remaining notes are on the crystal's structure and ground state.", "The crystal's relaxation began in space group Pnma with 12 atoms in the primitive cell, and ended within 0.03 Å of the higher symmetry of space group P6_3/mmc."]}, "run_times": {"this_property": ["Our DFT code, r²SCAN single point with Bader charges (6 atoms, 726 k-points): 20 s on 4 vCPUs (Intel Xeon)."]}}